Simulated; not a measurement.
{"series": "The residual resistivity of Al (fcc) with Mo on sites of Al", "what_changes": "their number", "about": "These values are gathered from the members' own records, and the series may have further members that aren't given here. A pair of members is compared in the methods that have both. The methods disagree on it if two put it in opposite orders, each by more than any stated margin, and it's otherwise too close to tell if one is within that margin. Signs are counted likewise. A percentage is null where the mean size is within the margin. Agreement between methods doesn't show that they're right.", "quantities": [{"quantity": "the residual resistivity, in µΩ·cm", "methods_and_checks": ["The Kubo–Greenwood formula on plane-wave DFT in VASP, with our own extrapolation from an added scattering rate η to none, in three random supercells of about 200 sites, with their atoms at rest after relaxations by a learned potential and then PBEsol. The cells' scatter leaves a value unsure by several per cent or more, in all the methods alike, so close members' order is unsure. We didn't calculate whether a crystal would hold so much disorder. We compared about 680 of our results with about 3 defects for each 100 sites, in PBEsol, with the dilute limit by another method and program, which they needn't match exactly. In hosts with ample carriers, about 530 defects with no spin gave a median of 0.99 times that limit, with four fifths between 0.78 and 1.22 times, and all between 0.3 and 2.5. Another 70 weak scatterers, whose limit is under 5 µΩ·cm, gave 0.8 to 2.3 times, and 34 that were run with spin 0.2 to 1.9. In semimetals and other hosts with few carriers, 46 gave 0.1 to 3.3 times. That leaves out the cases that we call unresolved and ten whose guests lay in another place, and no larger amount was compared. The functionals share these errors, so their spread is no bound on them. This method narrowly passed its lab check on crystals. r²SCAN (or PBEsol, for three with moments) was off by a factor of 1.32 on average, where our limit for passing is 1.35, against the measured residual resistivities of 21 crystals with 2 to 26% of vacancies or solutes. It gave 0.6 to 1.3 times the measured value, but 3.5 times for one nitride whose perfect crystal is unstable. It put in the right order all ten pairs that differ only in amount, and whose measured values differ by over 20%. None had interstitials or exchanged atoms, and none was of NiAl, TiN, Ru, Mo, Rh or Ir."], "members": [{"member": "2.9 for each 100 of all its sites", "r²SCAN": 21.6, "PBEsol": 20.7, "LDA": 20.4}, {"member": "5.8 for each 100 of all its sites", "r²SCAN": 47.3, "PBEsol": 45.4, "LDA": 45.1}, {"member": "12.0 for each 100 of all its sites", "r²SCAN": 99.9, "PBEsol": 97.3, "LDA": 96.9}], "agreement": {"margin": 2.0, "all methods": {"on_each_member's_sign": {"agree": 3, "disagree": 0}, "on_each_pair's_order": {"agree": 3, "disagree": 0}}, "PBEsol against r²SCAN": {"on_each_member's_sign": {"agree": 3, "disagree": 0}, "on_each_pair's_order": {"agree": 3, "disagree": 0}, "mean_difference": -1.8, "mean_absolute_difference_as_percent_of_the_mean_size": 3.2, "mean_absolute_difference_in_changes_between_members_as_percent_of_their_mean_size": 2.2}, "LDA against r²SCAN": {"on_each_member's_sign": {"agree": 3, "disagree": 0}, "on_each_pair's_order": {"agree": 3, "disagree": 0}, "mean_difference": -2.13, "mean_absolute_difference_as_percent_of_the_mean_size": 3.8, "mean_absolute_difference_in_changes_between_members_as_percent_of_their_mean_size": 2.3}}}]}